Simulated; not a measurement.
{"formula": "Fr2TlCoF6", "space_group": "Immm", "property": "orbital make-up of the electronic states", "method": {"name": "r²SCAN+U (U = 2.3 eV on Co), with Löwdin's projections of the states", "program": "our DFT code", "known_error": "In our tests on eleven compounds of Cr to Ni, VASP's U, which acts on other orbitals than our DFT code's, gave the d states 1 to 9 points more of the valence edge, in one made the lowest empty state another band's, and moved the d states' centre up by up to 0.4 eV and the anion's p down by up to 0.6 in the five where those were compared, while another choice of orbitals often changes a share by 10 to 60% of itself."}, "notes": ["Our DFT code projects the states on free atoms' orbitals, made orthogonal by Löwdin's method, and our own script averages over energy, so counts and shares are approximate.", "A shell's centre is the mean energy of the middle 80% of its filled states, over all its element's atoms, and its marks are the means around their 10% and 90% points. Its count includes its share of the bonds, so a formally empty shell has one too.", "What a shell has below the lowest energy that is counted, as in the 2s bands of N, O and F, is left out, so its count can be short.", "Energies are from the valence-band top, and states are counted down to −12 eV, or −17 for Tl 6s. A shell may have gaps between its marks, so its centre is a mean and needn't be a level. Weight in a distant band can pull a mark far out, and the centre too.", "The U lowers the filled states of the shell that it acts on and raises the empty ones, so these figures depend on its size.", "The shares of the highest filled and the lowest empty state are means over any states that are degenerate with them. Those within 0.3 eV can differ, since a flatter band nearby can outweigh that state.", "The rest of the states lies in shells that aren't named, such as most elements' outer s, or in no orbital, as between the atoms. Most metals' empty p shells aren't projected on, so their neighbours' counts and shares take in part of that weight.", "These states are calculated without spin–orbit coupling, which would split Tl 6p.", "The remaining notes are on the crystal's structure and ground state.", "Nearly all the compounds of Fr from which the hull is built are copies of like elements' compounds, so a missing competing phase is likelier than usual.", "In our tests on five chlorides and bromides, the gap in r²SCAN with a U was up to 1.5 eV too narrow. We have tested no fluoride, whose gap may be several eV too narrow.", "r²SCAN+U can choose the wrong magnetic order, or give one to a crystal that really has none.", "With a U, an order of the d orbitals can distort a crystal far more than it really does."], "caution": "The crystal's structure or ground state is in some doubt; see the notes after the results.", "structure": {"cell": {"a": 6.512, "b": 6.545, "c": 9.281}, "sites": [["Fr", "4i", 0, 0, 0.2508], ["Tl", "2b", 0, 0.5, 0.5], ["Co", "2d", 0.5, 0, 0.5], ["F", "4j", 0.5, 0, 0.2891], ["F", "8n", 0.2051, 0.2894, 0]], "relaxed_in": "r²SCAN+U (U = 2.3 eV on Co)", "starting_structure": "a guess, made by putting other elements into another crystal's structure, with its cell estimated from like compounds, by learned potentials and a fit to DFT's volumes"}, "values": {"filled_shells": {"Tl 6s": {"electrons_per_atom": 1.8, "centre_eV": -2.27, "lower_mark_eV": -5.6, "upper_mark_eV": -0.3}, "Tl 6p": {"electrons_per_atom": 0.5, "centre_eV": -4.12, "lower_mark_eV": -5.6, "upper_mark_eV": -1.7}, "Co 3d": {"electrons_per_atom": 6.6, "centre_eV": -5.01, "lower_mark_eV": -7.0, "upper_mark_eV": -1.2}, "F 2p": {"electrons_per_atom": 5.7, "centre_eV": -2.72, "lower_mark_eV": -4.8, "upper_mark_eV": -1.7}}, "shares_within_0.3_eV_of_the_valence_band_top_percent": {"F 2p": 50, "Tl 6s": 36, "Co 3d": 11, "Tl 6p": 1, "the rest": 2}, "shares_within_0.3_eV_of_the_conduction_band_bottom_percent": {"Co 3d": 86, "F 2p": 12, "the rest": 1}, "shares_of_the_highest_filled_state_percent": {"F 2p": 53, "Tl 6s": 36, "Co 3d": 9, "the rest": 2}, "shares_of_the_lowest_empty_state_percent": {"Co 3d": 84, "F 2p": 14, "Tl 6p": 1, "the rest": 1}}, "ground_state": {"method": "r²SCAN+U", "program": "our DFT code", "energy_above_hull_meV_per_atom": 17, "magnetic_order": "antiferromagnetic"}, "notes_on_the_results": {"notes": ["The remaining notes are on the crystal's structure and ground state.", "The crystal's structure is within 0.1 Å of space group Fm-3m.", "The crystal's relaxation began in space group Fm-3m with 10 atoms in the primitive cell, and didn't keep that symmetry.", "The electrons with a U may settle in several states, and this is the lowest that a search found in this cell."]}, "run_times": {"this_property": ["Our DFT code, r²SCAN+U single point with density of states (20 atoms, 5×5×5 k-mesh, 10×10×10 k-mesh for the density of states, spin-polarised): 93 s on 16 vCPUs (AMD EPYC)."]}}